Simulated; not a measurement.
{"property": "core-level binding energies and their shifts (XPS)", "surface": "amorphous HfO₂ with 6.7 OH per nm²", "species": "HF (hydrogen fluoride), after a reaction on the surface. It is split into F (bonded to the surface's Hf) and H (bonded to the surface's O). Within the adsorbate 1 F–H bond opened.", "structure_from": "r²SCAN+rVV10 in our DFT code relaxed it, after a search with a learned potential. That search was for the whole adsorbate and met this product on the way, so other products may lie lower, and the barrier to it wasn't calculated. In that functional it lies at -1.55 eV from the clean slab and the free adsorbate.", "series": ["Core levels of the products of the adsorption of the hydrides of C, N, O and F on amorphous HfO₂ with 6.7 OH per nm², changing the element", "Core levels of the products of the adsorption of the hydrogen halides on amorphous HfO₂ with 6.7 OH per nm², changing the halogen", "Core levels of the products of the adsorption of fluorinating gases on amorphous HfO₂ with 6.7 OH per nm², changing the gas", "Core levels of the products of the adsorption of HF on hydroxylated amorphous oxides, changing the oxide", "Core levels of the products of the adsorption of HF on hydroxylated HfO₂, changing its form and face", "Core levels of the products of the adsorption of HF on amorphous HfO₂, changing how the surface is ended"], "slab": "The slab was cut from a glass that the learned potential PET-MAD-S 1.6 quenched from the melt, and that r²SCAN+rVV10 relaxed to zero stress. Its lower part is held, and carries three split water molecules. That potential placed the water, and annealed the slab, and r²SCAN+rVV10 then chose among several forms. Here its cell has 63 O, 28 Hf, 15 H and F in all, on 1.19 nm², which makes 0.84 of the added species per nm². This is one patch of 1.2 nm² of one glass, whose sites differ from each other and from other patches'.", "definition": "A binding energy is the energy that takes one electron out of that atom's core shell, with the other electrons relaxed and the nuclei held, as in the main line of an X-ray photoelectron spectrum (XPS). It counts from the clean face's vacuum level, with the substrate's own lines held where they are on the clean face, as spectra are aligned in practice. A measured spectrum counts from the sample's Fermi level, and so lies several eV lower, so it's the distances between the lines here, the substrate's included, that compare with one. A shift is this line less the other, so that a positive one is a higher binding energy. Its initial-state part is the change in the depth of the shell's Kohn–Sham level without a hole, and its final-state part is the rest, which is negative where the hole is better screened. Satellites, multiplets and vibrations are left out.", "method": "Plane-wave PAW DFT in VASP 6.6.1, in r²SCAN, HSE06 and PBEsol, all on that one structure, with a cutoff of 450 eV, real-space projectors, Gaussian smearing of 0.05 eV, the Γ point, and the Coulomb kernel cut off across the vacuum. The PAW files are O, Hf_sv_GW, H and F. Each energy is the difference of two self-consistent total energies, with and without the hole (ΔSCF). The hole is spherical and has no spin, and the rest of the core is frozen. The runs have no spin. The electron leaves the slab. Our own classical correction turns the thin slab, with a hole in every cell, into a thick solid with one hole. It treats the hole as a charge in a layered dielectric (after Komsa and Pasquarello, Phys. Rev. Lett. 110, 095505, 2013), whose permittivity is the slab's own answer to a field in r²SCAN. With a hole the bands' fillings are held, with few or no empty bands, so VASP's warnings of too few bands and of their order are expected. The energy is minimised until a step gains under 3 meV, or for at most 16 steps (twice, if those still gain over 30), in PBEsol from the ground state's orbitals, and then in each other functional from the last one's. That aims at the state which grows out of the ground state, though where the hole pulls an empty level down, electrons can drift into it. Charges are Bader's, from critic2, and count the hole's own. They're only a rough guide to a shift, since a hole makes its atom's basin swell, and the border between two atoms of one element moves easily. So a species' gain of Bader electrons overstates what the hole draws from the slab, most of all where its atom is bonded to the surface. A bond here is a distance within about 0.4 Å of the sum of two covalent radii.", "scale": "The calculation gives only differences, so each functional is made to match one measured line of each element, which no shift depends on: F 1s at 694.31 eV in HF gas (as given by Beach, 1985); Hf 4f7/2 at 14.2 eV from the Fermi level in hafnium (as given by the X-Ray Data Booklet), with HSE06 made to match r²SCAN on HfCl4 gas instead; O 1s at 539.9 eV in H2O gas (as given by Ozaki et al., 2016). ", "known_errors": "Our lab check was on OH, water and small molecules on oxides, half of them on TiO₂. r²SCAN missed 14 measured shifts between two lines of one element in one sample by 0.30 eV on average, or 11% of their mean size (HSE06 by 0.31 eV and PBEsol by 0.29 eV), and by 1.1 at most, and had the right sign in 14 of the 14 of 0.2 eV or more. It missed 4 distances between lines of unlike elements by 0.34 eV on average, or 0.16% (HSE06 by 0.26 eV and PBEsol by 0.53 eV), and by 0.5 at most. That met our own marks. It had no case like this one, with such a species on this sort of substrate, so these values' errors may be larger. A transition metal's own line in a compound is less sure: r²SCAN missed 6 measured shifts of Ti, Cr, Fe and Co between gases by 0.45 eV on average, or 18% (HSE06 by 0.30 eV). The scale of Hf is set in a metallic crystal, and carries over to other materials less well. On such scales r²SCAN's binding energies of gases were off from measurements by -0.1 to +0.1 eV for Sn, -1.2 to -0.3 eV for Ti, -1.1 to -0.3 eV for Cr, +0.3 to +0.4 eV for Fe and +0.2 to +0.9 eV for Co (at most 0.3%), and no other element was tested. A distance between such a line and another element's has that error too, and shifts between like compounds should be surer. On the molecules by which we chose the PAW files, r²SCAN's shifts differed on average from those of all-electron PySCF, whose whole core relaxes, by 0.03 eV for F (3%; 8 molecules; 0.01 eV in the final-state part alone), 0.04 eV for Hf (2%; 3 molecules; 0.25 eV in the final-state part alone) and 0.03 eV for O (2%; 8 molecules; 0.05 eV in the final-state part alone). In tests on a few insulators and semiconductors, a line moved by 0.03 eV on average and 0.16 at most with the holes twice as far apart, at the same coverage (21 holes, in PBEsol); by 0.03 eV on average and 0.10 at most with a thicker slab (9 holes, in PBEsol); by 0.01 eV on average and 0.08 at most with a finer k-mesh (15 holes, in PBEsol); by 0.03 eV on average and 0.13 at most with a cutoff of 600 eV and exact projectors (9 holes, in r²SCAN). Between our thin slabs of one compound, the distance of the substrate's own lines from each other varies by up to about 0.4 eV (0.7 in SrTiO₃). No shift of a surface species from a free molecule was checked against measurements, and such a one also has the error of the face's vacuum level. The lines are for this coverage, and include the field of the species in the other cells. In three PBEsol tests outside metals, a quarter of the coverage moved a line by 0.14 to 0.37 eV, or 14 to 27% of the species' change to the vacuum level. A line also depends on its structure: bonds 0.02 Å shorter moved one molecule's Hf 4f by 0.22 eV.", "substrate": {"about": "Its own lines are of a hole on one atom near the clean slab's middle, which is only 6 Å under its outermost atoms, moved by their initial-state shifts to the mean of that element's atoms there.", "binding_energy_eV": {"Hf 4f7/2": {"r²SCAN": 20.53, "HSE06": 20.5, "PBEsol": 20.19}, "O 1s": {"r²SCAN": 534.35, "HSE06": 534.35, "PBEsol": 534.51}}, "standard_deviation_of_those_atoms'_levels_in_r²SCAN_eV": {"Hf": 0.2, "O": 0.3}, "electronic_permittivity_in_the_slab's_middle_in_r²SCAN": 4.4, "change_of_the_vacuum_level_from_the_clean_face's_in_r²SCAN_eV": -0.23}, "lines": [{"line": "F 1s", "atom": "F1", "which_is": "F, bonded to Hf of the surface", "atoms_like_it_with_itself": 1, "bond_lengths_ang": {"surface Hf": [2.0]}, "hydrogen_bonds": ["accepted from O, 1.97 Å from the H"], "height_over_the_clean_face's_outermost_heavy_atom_ang": -1.7, "binding_energy_eV": {"r²SCAN": 688.76, "HSE06": 688.7, "PBEsol": 688.76}, "shifts": [{"from": "free HF's F bonded to H", "eV": {"r²SCAN": -5.55, "HSE06": -5.61, "PBEsol": -5.55}, "initial-state_part_in_r²SCAN_eV": -1.92, "final-state_part_in_r²SCAN_eV": -3.63}], "in_r²SCAN": {"bader_charge_without_and_with_the_hole_e": [-0.76, 0.0], "species'_gain_of_bader_electrons_with_the_hole": 0.23, "correction_for_the_hole's_images_already_included_eV": 2.51}}, {"line": "Hf 4f7/2", "atom": "Hf2", "which_is": "surface Hf bonded to 6 O, and to F of the species", "atoms_like_it_with_itself": 1, "bond_lengths_ang": {"O": [2.07, 2.07, 2.1, 2.23, 2.28, 2.32], "species F": [2.0]}, "height_over_the_clean_face's_outermost_heavy_atom_ang": -3.0, "binding_energy_eV": {"r²SCAN": 21.13, "HSE06": 21.14, "PBEsol": 20.75}, "shifts": [{"from": "the substrate's own line", "eV": {"r²SCAN": 0.6, "HSE06": 0.64, "PBEsol": 0.56}, "initial-state_part_in_r²SCAN_eV": 0.38, "final-state_part_in_r²SCAN_eV": 0.22}], "in_r²SCAN": {"bader_charge_without_and_with_the_hole_e": [2.7, 2.86], "correction_for_the_hole's_images_already_included_eV": 2.37}}, {"line": "O 1s", "atom": "O3", "which_is": "surface O bonded to 2 H and Hf", "atoms_like_it_with_itself": 1, "bond_lengths_ang": {"H": [0.96, 1.0], "Hf": [2.32]}, "hydrogen_bonds": ["donated to O, 1.70 Å from the H"], "height_over_the_clean_face's_outermost_heavy_atom_ang": -1.0, "binding_energy_eV": {"r²SCAN": 538.18, "HSE06": 538.19, "PBEsol": 538.08}, "shifts": [{"from": "the substrate's own line", "eV": {"r²SCAN": 3.83, "HSE06": 3.84, "PBEsol": 3.57}, "initial-state_part_in_r²SCAN_eV": 1.77, "final-state_part_in_r²SCAN_eV": 2.06}], "in_r²SCAN": {"bader_charge_without_and_with_the_hole_e": [-1.28, null], "correction_for_the_hole's_images_already_included_eV": 2.68}}], "agreement_of_the_functionals": {"shifts_whose_sign_they_agree_on": 3, "shifts_whose_sign_they_disagree_on": 0, "their_mean_span": "0.14 eV, or 4% of the shifts' mean size"}, "clean_face's_top_atoms'_binding_energies_in_r²SCAN_eV": ["O bonded to H and 2 Hf, 2.6 Å deep: 535.39", "O bonded to H and 2 Hf, 1.3 Å deep: 536.52", "Hf bonded to 6 O, 3.3 Å deep: 20.79", "O bonded to H and Hf, 1.5 Å deep: 535.20", "Hf bonded to 7 O, 3.3 Å deep: 20.74", "O bonded to 3 Hf, 3.4 Å deep: 534.43", "O bonded to 4 Hf, 3.5 Å deep: 533.94", "O bonded to 4 Hf, 3.2 Å deep: 534.44"], "structure": {"about": "In Å, with z along the outward normal. The atoms with lines are numbered, and the rest of the species and the slab's nearest atoms follow.", "cell_ang": [[11.045, 0.0, 0.0], [-0.301, 10.819, 0.0], [0.0, 0.0, 23.0]], "atoms": ["F1 0.00 0.00 0.00", "Hf2 1.01 -1.15 -1.29", "O3 1.35 -2.21 0.75", "H 1.87 -1.71 1.38", "H 0.45 -2.36 1.16", "H -0.32 1.94 0.19", "O 0.38 -0.99 -3.26", "O 3.06 -1.00 -1.12", "O -0.62 -2.46 -1.01", "O 1.56 0.92 -1.91", "O 1.87 -3.15 -1.97", "H -0.69 -2.88 -1.94", "H -1.23 -1.53 1.84", "O -1.17 -2.47 1.67", "O -0.17 2.87 -0.04", "Hf 3.80 -2.70 -2.16", "Hf 0.98 0.82 -3.99", "Hf 3.75 0.75 -2.00", "O -0.64 -3.61 -3.17", "H -0.81 -4.86 1.62"]}, "run_times": ["the ground state of a slab in VASP, in PBEsol and then r²SCAN and then HSE06, with its answer to a field (107 atoms): 1,682 s on 16 vCPUs (AMD EPYC).", "a core hole of a slab in VASP, in PBEsol and then r²SCAN and then HSE06, 3 runs (107 atoms): 1,151 to 1,747 s each on 16 vCPUs (AMD EPYC)."]}